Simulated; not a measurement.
{"formula": "IrPtGa4", "space_group": "I4_1/amd", "property": "optical response and colour of a metal", "method": {"name": "r²SCAN", "program": "dft", "known_error": "In our tests on 21 metals, its reflectance near 633 nm missed the measured one by 4 percentage points in the median, but by 19 to 28 in copper, TiN and AuAl₂, and in an earlier test by 38 in VN."}, "notes": ["The spectrum is that of independent particles, without local fields or spin–orbit coupling. The free electrons' damping isn't calculated, but taken as 0.1 eV. The transitions between bands are smeared by 0.1 eV, and their lifetimes, which would smooth peaks and dips, are left out.", "A reflectance is a flat surface's at normal incidence, and the colour is that of its mirror reflection in daylight. They and ε are means over polarisations. The film is free-standing and has that mean ε, and the sunlight is AM1.5G. The sphere is far smaller than the wavelength, and a value for a range is a mean over photon energy. The dip is the lowest clear local minimum from 390 to 750 nm, and its place is only rough.", "The lowest plasmon is taken as the first energy at which ε₁ rises through zero with an ε₂ under 2, or under 5 if that zero is sharp. The strongest peak of energy loss can lie far higher. Over 8 eV ε₁ often grazes zero, so the plasmon can be many eV wide, and another zero could have counted. Its energy hasn't been tested against measurement."], "values": {"unscreened_plasma_energy_of_free_electrons_eV": 6.51, "polarisation_of_plasmon_and_onset": "none, as they are those of the mean ε", "lowest_plasmon_eV": 15.21, "interband_onset_eV": null, "reflectance_percent": {"450 nm": 40, "550 nm": 65, "633 nm": 81, "650 nm": 82}, "permittivity_at_633_nm": {"ε1": -14, "ε2": 6.5}, "dip_in_reflectance": {"wavelength_nm": 430, "reflectance_percent": 39}, "interband_ε2": {"0.5 eV": 86, "0.75 eV": 38, "1 eV": 36, "1.25 eV": 23, "1.5 eV": 14, "2 eV": 5.6, "3 eV": 9.0, "5 eV": 4.1}, "plasmonic_quality_−ε1/ε2_at_633_nm": 2.1, "colour_CIELAB": {"L*": 85, "a*": 7, "b*": 25, "C*": 25}, "sunlight_absorbed_by_an_opaque_piece_percent": 26, "daylight_through_a_10_nm_film_percent": 49, "width_of_hyperbolic_range_eV": 0.0, "absorption_of_a_small_sphere_in_water_um2_per_um3": {"400 to 700 nm": 27, "700 to 1350 nm": 2.2}, "mean_interband_ε2_from_800_to_2500_nm": 34}, "structure": {"origin_choice": 2, "cell": {"a": 5.909, "c": 11.828}, "sites": [["Ir", "4a", 0, 0.75, 0.125], ["Pt", "4b", 0, 0.25, 0.375], ["Ga", "16f", 0.2431, 0, 0]], "relaxed_in": "r²SCAN", "starting_structure": "a calculated one from the Alexandria database"}, "ground_state": {"method": "r²SCAN", "program": "dft", "energy_above_hull_meV_per_atom": 35, "magnetic_order": "none"}, "notes_on_the_results": {"notes": ["The mean ε₁ first rises through zero at 2.87 eV, but with an ε₂ of 8.5 that is too damped to count as a plasmon. The lowest zero that is sharp, or has little loss, is the plasmon at 15.21 eV.", "Up to 8 eV, the mean ε₂ of the transitions between bands has local peaks of 12 at 4.0 eV and 6.0 at 6.6 eV. It is already over 1 at 0.3 eV, the lowest energy that is looked at, so no onset is given. A clear window, in which it stays under 1 just above the plasmon, is looked for only where the plasmon lies under 5 eV.", "At 633 nm, depending on the polarisation, it reflects 80% across c and 83% along c, a contrast of 3 points.", "Between 0.5 and 5 eV, a small sphere of it in water absorbs with its most prominent peak at 2.40 eV, where its cross-section for each volume is 42 μm² per μm³ and ε is −4.0 + 5.2i. By 5 eV that cross-section has risen further, to 124. The sphere's plasmon needs ε₁ near −3.5 and a small ε₂.", "From 2.81 eV to 2.91 eV, ε₁ is negative for one polarisation and positive for another. But to count as hyperbolic it has to be larger in size than ε₂ in both, and no such range is 0.05 eV wide. Within that stretch it comes nearest at 2.85 eV, where ε is −0.26 + 8.6i across c and 0.25 + 8.1i along c.", "The remaining notes are on the crystal's structure and ground state.", "The crystal's relaxation began in space group Fddd with 12 atoms in the primitive cell, and ended within 0.03 Å of the higher symmetry of space group I4_1/amd."]}, "run_times": {"this_property": ["r²SCAN single point with independent-particle optics (12 atoms, 288 k-points, 144-point k-mesh for the optics, 171 bands, k·p interpolation between the k-points): 3.0 min on 4 vCPUs (AMD EPYC)."]}}